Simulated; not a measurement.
{"property": "how strain changes a hop's barrier", "host": "wurtzite BeO", "formula": "BeO", "defect": "Zn on a site of Be paired with a vacancy of Be", "symbol": "Zn_Be–v_Be", "method": "Plane-wave PAW DFT, in a supercell of 224 sites with one k-point away from Γ, Gaussian smearing of 0.01 eV and no symmetry, at 0 K and without vibrations, dispersion or spin–orbit coupling. The starts are the lowest form and the highest saddle of the lowest path for long-range travel that a search with elastic bands had found in r²SCAN, without strain and with an older build. That path keeps the vacancy within 3.8 Å of the guest. r²SCAN relaxed the atoms to 0.005 eV/Å without strain, and to 0.01 at each strain of the series. The saddle, to twice those forces, came from a minimum-mode search that tested its curvature and order once but not its ends, and was mostly followed by relaxations across that mode and our own Newton steps along it. HSE06 and PBEsol each moved the atoms again, without strain. Each method has its own lattice and elastic constants, and its cutoff's middle is 570 eV in r²SCAN, 510 eV in HSE06 and 510 eV in PBEsol. Each relaxed cell was searched for lower electronic states. A strained one starts from the unstrained structure and magnetic order, so another form may come lower under strain. Dipoles come from the stress less the perfect supercell's, averaged over the defect's own symmetry. Charged formation energies have Kumagai and Oba's correction, with r²SCAN's static permittivity and its slope in the strain. Their dipoles take the band edge's own slope, in place of the program's estimated offset. A barrier is a plain difference of energies.", "known_error": "This kind missed its check against measurements. The main methods missed five measured migration volumes, all small, by 93% of their mean size on average. Only one was in a host with a gap, germanium, where r²SCAN has the right sign but over twice the size. No saddle's anisotropy was checked. A migration volume can depend on the supercell's size, mostly in oxides and Ge. In r²SCAN a larger supercell changed 13 of 77 migration volumes by over 10% and 0.5 Å³, with a median of 19% among those. Ten of them were among the 32 in oxides, and two among the five in Ge.", "definitions": "Strain and stress are positive in tension. The conventional cell's a lies along x and its b in the plane of x and y, and tensors are listed as xx, yy, zz, yz, xz and xy. The elastic dipole is minus the formation energy's slope in the strain, with the atoms' chemical potentials fixed. The relaxation volume is that energy's slope in the pressure, where 1 Å³ is 6.24 meV/GPa. It's the crystal's change of volume at a fixed number of sites. An atom's listed neighbours are only its nearest, and may leave out bonds that are over about a tenth longer. So these volumes and the series leave out the new site that a vacancy's atom may take elsewhere, which its formation volume and enthalpy would include. A charged defect's values depend on where its electrons go, and have the Fermi level tied to the valence band's top unless they name the conduction band. Where a strain splits either edge, dipoles and slopes take its mean. The barrier is the saddle's energy over the lowest form's, which needn't lie beside it, and leaves out the defect's formation. The migration dipole is the saddle's less the mean over the lowest form's orientations, and a positive migration volume means that pressure raises the barrier. Under biaxial strain the crystal is a film on the named plane with a free face, and under uniaxial stress a bar along the named direction with free sides, both by linear elasticity. Slopes are for the printed orientation under each equivalent plane or direction. The series takes at each sign the one that lowers the energy most, as if the defect could turn, and does so for the form and the saddle separately, so it gives the easiest copy of this hop, which needn't be enough for long-range travel. The barrier's slopes hold only while a strain splits the lowest form's orientations by less than kT.", "notes": ["Another form lay within 0.15 eV of the lowest, and could fall below it under strain.", "Another path's top lay within 0.15 eV of this saddle, and could come lower under strain.", "This charge needn't be the stable one at a given Fermi level.", "Without strain, one such path runs only within one plane, or any equivalent one, and the search found none as low that spreads further."], "host_crystal": {"space_group": "P6_3mc", "a_b_c_Å": {"r²SCAN": [2.691, 2.691, 4.371], "HSE06": [2.684, 2.684, 4.357], "PBEsol": [2.692, 2.692, 4.371]}, "volume_per_atom_Å3": {"r²SCAN": 6.85, "HSE06": 6.8, "PBEsol": 6.86}, "bulk_modulus_GPa": {"r²SCAN": 225, "HSE06": 228, "PBEsol": 217}, "elastic_constants_in_r²SCAN_GPa": {"C11": 462, "C12": 125, "C13": 87, "C33": 501, "C44": 149, "C66": 168}, "band_gap_eV": {"r²SCAN": 8.56, "HSE06": 9.65, "PBEsol": 7.52}, "gap_under_pressure_meV_per_GPa": {"r²SCAN": 49.3, "HSE06": 50.0, "PBEsol": 48.1}}, "lowest_form": {"charge": -2, "net_spin_μB": 0, "structure_in_r²SCAN": {"point_group_within_0.1_Å": "m", "in_words": "One Zn has 4 O at 1.80 to 1.95 Å, and lies 0.19 Å from a site of Be, which in the perfect crystal has 4 neighbours at a mean 1.65 Å. A site of Be, which in the perfect crystal has 4 neighbours at a mean 1.65 Å, is empty, with 4 O at 1.76 to 1.85 Å from its middle. The host's other largest moves are O by 0.34 Å.", "nearest_atoms_Å": ["Zn -0.62 0.36 -1.01", "O -0.89 0.52 0.76", "O 2.12 0.50 0.41", "O 0.62 -2.08 0.40", "O 0.62 -0.36 2.87", "O 0.84 -0.49 -1.79", "O -2.23 -0.45 -1.76", "O -0.72 2.15 -1.76"]}, "Bader_charges_and_volumes_in_r²SCAN": "Zn +1.30 e and 8.8 Å³; the perfect host's Be +1.76 e and 1.4 Å³; the perfect host's O -1.76 e and 12.3 Å³", "elastic_dipole_eV": {"r²SCAN": [24.1, 23.9, 9.3, 1.5, -2.7, -0.1], "HSE06": [24.9, 24.8, 10.4, 1.6, -2.7, -0.1], "PBEsol": [23.2, 23.1, 7.8, 1.4, -2.4, -0.1]}, "relaxation_volume_Å3": {"r²SCAN": 13.6, "HSE06": 14.1, "PBEsol": 13.3}, "relaxation_volume_with_the_Fermi_level_at_the_conduction_band_Å3": {"r²SCAN": -2.2, "HSE06": -1.9, "PBEsol": -2.1}}, "saddle": {"charge": -2, "net_spin_μB": 0, "structure_in_r²SCAN": {"point_group_within_0.1_Å": "1", "in_words": "One Zn has 4 O at 1.86 to 1.90 Å, and lies on a site of Be, which in the perfect crystal has 4 neighbours at a mean 1.65 Å. One Be lies between the sites, with 1 O at 1.47 Å and 1 O at 1.78 Å. A site of Be, which in the perfect crystal has 4 neighbours at a mean 1.65 Å, is empty, with 4 O at 1.61 to 1.83 Å from its middle. A site of Be, which in the perfect crystal has 4 neighbours at a mean 1.65 Å, is empty, with 4 O at 1.70 to 1.83 Å from its middle.", "nearest_atoms_Å": ["Be 0.40 0.16 -0.27", "Zn -1.49 -0.32 1.52", "O 1.37 -0.36 -1.25", "O 0.12 -1.08 0.97", "O 1.14 1.16 1.07", "O -1.55 -0.18 -1.11", "O -0.24 2.03 -1.18", "O 2.72 2.11 -1.21", "O -0.13 -2.82 -1.22", "O -3.03 -1.20 0.95", "O -1.51 1.48 0.97", "O -1.48 -0.30 3.43"]}, "Bader_charges_and_volumes_in_r²SCAN": "Zn +1.29 e and 8.5 Å³; Be +1.77 e and 1.6 Å³", "elastic_dipole_eV": {"r²SCAN": [27.7, 20.7, 8.2, 0.4, -1.2, -4.3], "HSE06": [28.4, 21.5, 9.3, 0.4, -1.1, -4.2], "PBEsol": [25.9, 19.5, 6.8, 0.6, -1.4, -4.0]}, "relaxation_volume_Å3": {"r²SCAN": 13.4, "HSE06": 13.9, "PBEsol": 12.9}, "relaxation_volume_with_the_Fermi_level_at_the_conduction_band_Å3": {"r²SCAN": -2.4, "HSE06": -2.1, "PBEsol": -2.5}}, "hop": {"largest_moves_between_its_ends": "Be by (-1.3, -2.3, 0.0) Å", "barrier_eV": {"r²SCAN": 1.7, "HSE06": 1.72, "PBEsol": 1.59}, "migration_dipole_eV": {"r²SCAN": [3.7, -3.2, -1.1, 0.4, -1.2, -4.3], "HSE06": [3.6, -3.3, -1.0, 0.4, -1.1, -4.2], "PBEsol": [2.8, -3.6, -0.9, 0.6, -1.4, -4.0]}, "migration_volume_Å3": {"r²SCAN": -0.1, "HSE06": -0.2, "PBEsol": -0.4}, "slopes_of_the_barrier": {"meV_per_%_of_biaxial_strain": {"(0 0 1)": {"r²SCAN": -9, "HSE06": -7, "PBEsol": 5}}, "meV_per_%_of_strain_under_uniaxial_stress": {"[1 0 0]": {"r²SCAN": -46, "HSE06": -46, "PBEsol": -38}, "[1 1 0]": {"r²SCAN": 64, "HSE06": 65, "PBEsol": 66}, "[0 1 0]": {"r²SCAN": -28, "HSE06": -26, "PBEsol": -22}}}, "classical_rates_with_an_assumed_prefactor_of_1e13_per_s": {"at_400_°C": {"log10_of_hops_per_s": {"r²SCAN": 0.2, "HSE06": 0.1, "PBEsol": 1.1}, "factor_at_1_GPa_of_pressure": {"r²SCAN": 1.0, "HSE06": 1.0, "PBEsol": 1.0}, "range_of_the_methods_in_decades": 1.0}}}, "agreement_of_the_methods": "Each of the defect's volumes and slopes has 3 methods. Of the 8 that aren't close to zero, they differ on the sign of 1 (the biaxial slope for the barrier on (0 0 1)), and their range is a median 15% of the largest size.", "series_in_r²SCAN": {"hydrostatic_pressure": {"volume_change_%": [-1.5, 0.0, 1.5], "pressure_GPa": [3.47, 0.0, -3.27], "lowest_form": {"mean_distance_from_Zn_to_its_4_nearest_O_Å": [1.882, 1.889, 1.897], "mean_distance_from_an_empty_site_of_Be_to_its_neighbours_Å": [1.801, 1.82, 1.84]}, "saddle": {"mean_distance_from_Zn_to_its_4_nearest_O_Å": [1.871, 1.879, 1.887], "mean_distance_from_an_empty_site_of_Be_to_its_neighbours_less_any_that_has_left_its_site_Å": [1.732, 1.748, 1.765]}, "barrier_eV": [1.699, 1.704, 1.705]}, "biaxial_strain_on_(0 0 1)": {"strain_%": [-2.0, -1.0, 0.0, 1.0, 2.0], "stress_GPa": [-12.19, -5.82, 0.0, 5.32, 10.16], "volume_change_per_unit_strain": 1.65, "lowest_form": {"mean_distance_from_Zn_to_its_4_nearest_O_Å": [1.874, 1.882, 1.889, 1.898, 1.907], "mean_distance_from_an_empty_site_of_Be_to_its_neighbours_Å": [1.771, 1.795, 1.82, 1.846, 1.873]}, "saddle": {"mean_distance_from_Zn_to_its_4_nearest_O_Å": [1.86, 1.869, 1.879, 1.889, 1.9], "mean_distance_from_an_empty_site_of_Be_to_its_neighbours_less_any_that_has_left_its_site_Å": [1.708, 1.727, 1.748, 1.77, 1.792]}, "barrier_eV": [1.707, 1.709, 1.704, 1.691, 1.671]}, "uniaxial_stress_along_[1 0 0]_unless_another_is_named": {"strain_%": [-1.0, 0.0, 1.0], "stress_GPa": [-4.33, 0.0, 4.08], "volume_change_per_unit_strain": 0.62, "lowest_form": {"direction": ["[1 1 0]", null, "[1 0 0]"], "mean_distance_from_Zn_to_its_4_nearest_O_Å": [1.887, 1.889, 1.893], "mean_distance_from_an_empty_site_of_Be_to_its_neighbours_Å": [1.811, 1.82, 1.83]}, "saddle": {"direction": ["[1 1 0]", null, "[1 0 0]"], "mean_distance_from_Zn_to_its_4_nearest_O_Å": [1.875, 1.879, 1.883], "mean_distance_from_an_empty_site_of_Be_to_its_neighbours_less_any_that_has_left_its_site_Å": [1.74, 1.748, 1.756]}, "barrier_eV": [1.641, 1.704, 1.658]}}, "run_times": ["r²SCAN relaxation and search for lower states of the perfect supercell, in the DFT code (224 atoms): 176 s on 8 vCPUs (AMD EPYC).", "r²SCAN relaxation and search for lower states, in the DFT code (223 atoms): 181 s on 8 vCPUs (AMD EPYC 9755).", "r²SCAN relaxations and searches for lower states under strain of the perfect supercell, in the DFT code, 4 runs (224 atoms): 253 to 613 s each on 8 vCPUs (AMD EPYC).", "r²SCAN relaxations and searches for lower states under strain, in the DFT code (223 atoms): 1,179 s on 8 vCPUs (AMD EPYC 9755).", "r²SCAN saddle search and search for lower states, in the DFT code (223 atoms): 653 s on 8 vCPUs (Intel Xeon 6975P-C).", "r²SCAN saddle searches and searches for lower states under strain, in the DFT code (223 atoms): 1,587 s on 8 vCPUs (AMD EPYC 9755).", "HSE06 relaxation and search for lower states of the perfect supercell, in the DFT code (224 atoms): 24 s on one H200.", "HSE06 relaxation and search for lower states, in the DFT code (223 atoms): 22 s on one H100.", "HSE06 saddle search and search for lower states, in the DFT code (223 atoms): 24 s on one H100.", "PBEsol relaxation and search for lower states of the perfect supercell, in the DFT code (224 atoms): 72 s on 8 vCPUs (AMD EPYC).", "PBEsol relaxation and search for lower states, in the DFT code (223 atoms): 104 s on 8 vCPUs (AMD EPYC 9755).", "PBEsol saddle search and search for lower states, in the DFT code (223 atoms): 102 s on 8 vCPUs (AMD EPYC 9755)."]}